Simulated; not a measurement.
{"fragment": "HCHO", "formula": "CH2O", "face": "IrSi(011)", "about": "Part of a network of reactions for the thermal atomic layer deposition of IrSi on itself. The slab was cut from the crystal at rev-vdW-DF2's lattice (a = 5.556, b = 3.295, c = 6.265 Å), and is 7.4 Å thick, with its lowest 50% of atoms held and Si outermost. In rev-vdW-DF2 it had the lowest surface energy, by only 1 to 3%, of 38 endings of 9 low-index faces that aren't polar, each in its smallest cell, at chemical potentials midway between those of the film's equilibria with its two neighbouring solids. In rev-vdW-DF2's tests of this slab with Cl, CO and an adatom, a finer k-mesh than the energies' moved an energy of adsorption by up to 0.03 eV (1.6%), and more held layers by 0.07 eV (4.1%), where the percentages are of those energies' mean size.", "method": "Plane-wave PAW DFT. rev-vdW-DF2 made the structures and vibrations, from starts that learned potentials proposed, and r²SCAN+rVV10, optB88-vdW and RPBE are single points on those structures. optB88-vdW is close kin to rev-vdW-DF2, so their agreement shows little, and RPBE has no dispersion, so it binds large fragments too weakly. A star marks what is adsorbed. Each fragment is alone in its cell on a clean face, where a film that grows is crowded and rough. Energies are electronic, with no zero-point energy unless they say so. The slab is Ir48Si48, with its lowest 48 atoms held, in a cell of 1.57 nm² by 22.5 Å, with a dipole correction. Its k-mesh is 2×2 shifted for structures and 2×2 shifted for energies, which are extrapolated from a Gaussian smearing of 0.2 eV. Each energy had a search for lower electronic states. rev-vdW-DF2's also tested for a magnet, and the other methods have spin only where it found one. Free molecules and solids were relaxed in rev-vdW-DF2 too, in cells and meshes of their own, and each method has one cutoff for them and the slab. Atoms count as bonded within 1.22 times the sum of their covalent radii plus 0.1 Å, and hollows of different stacking aren't told apart. Wavenumbers are with the slab held still, so by the reduced mass the stretch of a bond to one of its atoms is too low, by up to about half where that atom is much the lighter.", "search": "The learned potential PET-MAD relaxed 40 starts, which were made by docking it at random sites. It then tried 16 changes to the lowest. Another learned potential relaxed 96 more starts. DFT relaxed 3 of the proposed structures.", "known_errors": ["Against 9 binding energies of H, O and small molecules on Ru, Rh and Ir, derived from measurements, the mean absolute error was 0.33 eV (29% of the mean size) in rev-vdW-DF2, 0.49 (43%) in r²SCAN+rVV10, 0.33 (29%) in optB88-vdW and 0.29 (25%) in RPBE. In rev-vdW-DF2, all of them were too strong. RPBE's error is mostly that of NH₃ and two alkanes, which it binds too weakly or not at all. In rev-vdW-DF2, 7 differences between them of over 0.2 eV (0.61 on average) were 25% off, and 100% had the right sign. So rev-vdW-DF2 missed our pass mark (0.2 eV and 25%, with differences under 50% off and 85% right in sign). Trends between faces are barely tested. No measured case had a halogen, a precursor or a large ligand, or was on Mo or a compound.", "A random 75 early fragments were searched again, about three times as hard and from another seed. In rev-vdW-DF2 that found a state over 0.1 eV lower (3% of a mean formation energy) in 6 of them, by at most 0.8 eV. The larger ones among them had had about 50 to 65 starts on PET-MAD, where later ones have 112."], "adsorption_energy_eV": {"reaction": "HCHO(g) → HCHO*", "rev-vdW-DF2": -1.84, "r²SCAN+rVV10": -2.17, "optB88-vdW": -1.78, "RPBE": -1.18, "range": "0.99 eV, 57% of their mean size (0.39 eV without RPBE)", "signs": "agree"}, "formation_energy_eV": {"reaction": "CH4(g) + H2O(g) → HCHO* + 2 H2(g)", "rev-vdW-DF2": 0.5, "r²SCAN+rVV10": 0.44, "optB88-vdW": 0.48, "RPBE": 1.19, "range": "0.75 eV, 115% of their mean size (0.06 eV without RPBE)", "signs": "agree"}, "desorption": {"about": "Whole, by detailed balance with an ideal gas, assuming that every collision sticks with no barrier, on 15 sites a nm². It may react sooner. The adsorbate's atoms vibrate harmonically on a rigid slab, with imaginary modes and those under 50 cm⁻¹ raised to that, which understates the entropy of what is loosely bound.", "°C": [200, 300, 400], "rev-vdW-DF2_zero_point_change_on_adsorbing_eV": 0.11, "free_energy_of_adsorption_at_10_Pa_eV": {"rev-vdW-DF2": [-0.51, -0.24, 0.02], "r²SCAN+rVV10": [-0.83, -0.57, -0.31], "optB88-vdW": [-0.45, -0.19, 0.07], "RPBE": [0.16, 0.42, 0.68]}, "log10_rate_constant_per_s": {"rev-vdW-DF2": [-1.2, 2.0, 4.2], "r²SCAN+rVV10": [-4.7, -0.9, 1.8], "optB88-vdW": [-0.6, 2.5, 4.6], "RPBE": [5.8, 7.8, 9.2], "range": [10.5, 8.7, 7.4], "range_without_RPBE": [4.1, 3.4, 2.8]}}, "in_rev-vdW-DF2": {"bonded": "C to 1 Ir and 1 Si; O to 1 Si", "bonds_to_the_slab_Å": {"C1–Ir(s)": [2.17], "C1–Si(s)": [2.37], "O4–Si(s)": [1.67]}, "own_bonds_Å": {"C1–H2": 1.1, "C1–H3": 1.1, "C1–O4": 1.44}, "bader_charge_e": -0.9, "bader_charges_e": {"C1": 0.33, "H2": 0.02, "H3": 0.03, "O4": -1.28}, "work_function_eV": {"clean": 4.95, "with_it": 5.04}, "d_band_centre_of_the_bonded_atoms_when_clean_eV": -2.08, "largest_move_of_a_slab_atom_Å": 0.2, "wavenumbers_cm-1": "139 184 229 488 667 739 889 1131 1176 1413 2893 2980", "poses_and_their_eV_above_it_on_the_structures_mesh": [["C to 1 Ir and 1 Si; O to 1 Si", 0.0], ["C to 1 Ir and 1 Si; O to 1 Si", 0.06], ["C to 1 Ir and 1 Si; O to 1 Si", 0.27]], "structure_Å": "C1 0.00 0.00 1.43; H2 -1.01 0.40 1.65; H3 0.74 0.52 2.05; O4 0.02 -1.41 1.72; Ir(s) 0.45 0.29 -0.68; Si(s) 0.23 -2.00 0.17"}, "run_times": ["a search for a fragment's poses with the learned potential PET-MAD (100 atoms): 304 s on 16 vCPUs (Intel Xeon).", "relaxations with a learned potential, and not DFT (100 atoms): 12 s on one shared H100.", "rev-vdW-DF2 relaxation of a slab, 4 runs (96 to 100 atoms): 55 to 111 s each on 16 vCPUs (AMD EPYC).", "rev-vdW-DF2 single point on a slab, with a search for lower electronic states, 3 runs (96 to 100 atoms): 24 to 356 s each on 16 vCPUs (AMD EPYC).", "r²SCAN+rVV10 single point on a slab, with a search for lower electronic states, 2 runs (96 to 100 atoms): 126 to 150 s each on 16 vCPUs (AMD EPYC, Intel Xeon).", "optB88-vdW single point on a slab, with a search for lower electronic states, 2 runs (96 to 100 atoms): 24 to 44 s each on 16 vCPUs (AMD EPYC).", "RPBE single point on a slab, with a search for lower electronic states, 2 runs (96 to 100 atoms): 22 to 31 s each on 16 vCPUs (AMD EPYC, Intel Xeon).", "rev-vdW-DF2 force constants of an adsorbate by finite differences in the DFT code (100 atoms): 478 s on 16 vCPUs (Intel Xeon)."]}